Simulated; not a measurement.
{"formula": "Ni3Se2", "space_group": "R32", "property": "surface energy and work function", "of": {"face": "(1 0 -1 1)", "termination": "NiSe, with Ni at 1.06 Å beneath it as cut"}, "method": {"name": "r²SCAN on a slab", "program": "dft", "known_error": "In our r²SCAN tests, work functions were 0.2 eV too low on average and up to 0.7 (37 faces of 16 crystals), and five elements' mean surface energies within 21% of measurement; compounds' are untested."}, "notes": ["The slab has no spin, so any moment that Ni would take up at the face is left out.", "The surface stress is rough: in our test on one face of a metal, it went from 0.8 to 1.9 N/m with the mesh and the thickness.", "The cut breaks 11.3 Ni–Se (2.36 Å) and 5.7 Ni–Ni (2.56 Å) bonds per nm², for the two new faces together.", "The slab is bare and stoichiometric. A learned potential (PET-OMat) chose its cut and starting positions, from which r²SCAN relaxed it. A reconstruction may have been missed, and no other thickness was tried."], "values": {"surface_energy_J_per_m2": 0.71, "work_function_eV": 4.59, "tensile_surface_stress_averaged_over_directions_N_per_m": 1.2, "outer_atoms_move_out_from_slab_middle_A": {"Ni": -0.17, "Se": 0.08}}, "structure": {"cell": {"a": 5.978, "c": 7.202}, "sites": [["Ni", "9d", 0.2473, 0, 0], ["Se", "6c", 0, 0, 0.2575]], "relaxed_in": "r²SCAN", "starting_structure": "a measured one from the Crystallography Open Database", "slab": {"atoms": 20, "thickness_A": 16.8, "surface_cell": {"a": 4.2, "b": 4.2, "gamma": 90.6}}}, "ground_state": {"method": "r²SCAN", "program": "dft", "energy_above_hull_meV_per_atom": 0, "magnetic_order": "none"}, "run_times": {"this_property": ["The learned potential PET-OMat, first guess at the structure, which DFT may not use (5 atoms): 8 s on 4 vCPUs (Intel Xeon).", "The learned potential PET-OMat, screening and relaxations of candidate slabs, 3 runs (at most 112 atoms): from 24 s (1 face) to 2.8 min (12 faces) on 16 vCPUs, summing to 4.3 min.", "r²SCAN relaxation in a fixed cell, 4 runs (cell with vacuum): from 32 s (20 atoms, 81 k-points, 4 steps) to 3.0 min (50 atoms, 36 k-points, 5 steps) on 16 vCPUs (AMD EPYC), summing to 7.3 min.", "r²SCAN single point, 6 runs: from 46 s (20 atoms, 169 k-points, cell with vacuum) to 3.5 min (50 atoms, 65 k-points, cell with vacuum) on 16 vCPUs (AMD EPYC), summing to 11 min.", "r²SCAN single point, 2 runs (5 atoms): 82 s (2,704 k-points) and 1.9 min (2,860 k-points) on 4 vCPUs (AMD EPYC).", "Together these used 6.3 vCPU-hours.", "These runs were for 4 cuts of its faces together."]}}